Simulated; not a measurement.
{"formula": "La2NSe", "space_group": "R-3m", "property": "optical response and colour of a metal", "method": {"name": "r²SCAN", "program": "dft", "known_error": "In our tests on 21 metals, its reflectance near 633 nm missed the measured one by 4 percentage points in the median, but by 19 to 28 in copper, TiN and AuAl₂, and in an earlier test by 38 in VN."}, "notes": ["The spectrum is that of independent particles, without local fields or spin–orbit coupling. The free electrons' damping isn't calculated, but taken as 0.1 eV. The transitions between bands are smeared by 0.1 eV, and their lifetimes, which would smooth peaks and dips, are left out.", "A reflectance is a flat surface's at normal incidence, and the colour is that of its mirror reflection in daylight. They and ε are means over polarisations. The film is free-standing and has that mean ε, and the sunlight is AM1.5G. The sphere is far smaller than the wavelength, and a value for a range is a mean over photon energy. The dip is the lowest clear local minimum from 390 to 750 nm, and its place is only rough.", "r²SCAN misplaces the f levels of La, so the transitions from or to them are unreliable.", "The lowest plasmon is taken as the first energy at which ε₁ rises through zero with an ε₂ under 2, or under 5 if that zero is sharp. The strongest peak of energy loss can lie far higher."], "structure": {"cell": {"a": 3.929, "c": 20.699}, "sites": [["La", "6c", 0, 0, 0.2655], ["N", "3a", 0, 0, 0], ["Se", "3b", 0, 0, 0.5]], "relaxed_in": "r²SCAN", "starting_structure": "a calculated one from the Alexandria database"}, "values": {"unscreened_plasma_energy_of_free_electrons_eV": 3.5, "least_unscreened_plasma_energy_over_polarisations_eV": 2.68, "polarisation_of_plasmon_and_onset": "across c", "lowest_plasmon_eV": 1.78, "interband_onset_eV": 0.55, "width_of_clear_window_above_plasmon_eV": 0.0, "reflectance_percent": {"450 nm": 24, "550 nm": 13, "633 nm": 8, "650 nm": 9}, "permittivity_at_633_nm": {"ε1": 2.0, "ε2": 1.6}, "dip_in_reflectance": {"wavelength_nm": 620, "reflectance_percent": 8}, "interband_ε2": {"0.5 eV": 0.12, "0.75 eV": 12, "1 eV": 18, "1.25 eV": 7.6, "1.5 eV": 3.4, "2 eV": 1.3, "3 eV": 4.2, "5 eV": 7.4}, "colour_CIELAB": {"L*": 42, "a*": -2, "b*": -21, "C*": 21}, "sunlight_absorbed_by_an_opaque_piece_percent": 64, "daylight_through_a_10_nm_film_percent": 85, "width_of_hyperbolic_range_eV": 0.0, "absorption_of_a_small_sphere_in_water_um2_per_um3": {"400 to 700 nm": 8.1, "700 to 1350 nm": 22}, "mean_interband_ε2_from_800_to_2500_nm": 8.9}, "ground_state": {"method": "r²SCAN", "program": "dft", "energy_above_hull_meV_per_atom": 16, "magnetic_order": "none"}, "notes_on_the_results": {"notes": ["The free electrons' plasma energy is 3.50 eV (3.8 across c and 2.7 along c). The plasmon is given for light polarised across c, where the crystal conducts best. With the transitions between bands, the lowest plasmon lies at 1.78 eV, where that polarisation's ε₁ rises through zero and ε₂, with the free electrons' part, is 1.9. By axis, the lowest plasmons are: 1.78 eV across c and 0.61 eV along c.", "Up to 8 eV, the mean ε₂ of the transitions between bands has local peaks of 18 at 1.0 eV, 4.2 at 3.0 eV, 8.8 at 4.8 eV and 9.2 at 7.2 eV. For light polarised across c, the ε₂ of the transitions between bands first reaches 1 at 0.55 eV. It is over 1 at the plasmon, so no clear window, in which it would stay under 1, opens there.", "At 633 nm, depending on the polarisation, it reflects 7% across c and 11% along c, a contrast of 5 points by the unrounded values.", "Between 0.5 and 5 eV, a small sphere of it in water absorbs with its most prominent peak at 1.54 eV, where its cross-section for each volume is 43 μm² per μm³ and ε is −2.7 + 3.1i for the polarisation that absorbs most. The sphere's plasmon needs ε₁ near −3.5 and a small ε₂.", "From 0.62 eV to 1.04 eV, ε₁ is negative for one polarisation and positive for another, and that is the widest of several such stretches. But to count as hyperbolic it has to be larger in size than ε₂ in both, and no such range is 0.05 eV wide. Within that stretch it comes nearest at 0.65 eV, where ε is −11 + 14i across c and 2.9 + 3.0i along c."]}, "run_times": {"this_property": ["r²SCAN single point with independent-particle optics (4 atoms, 784 k-points, 73 bands, k·p interpolation between the k-points): 29 s on 4 vCPUs (AMD EPYC)."]}}